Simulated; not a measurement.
{"material": "amorphous La₁O₁.₀₉N₀.₂₇ on GaN", "family": "amorphous insulators on GaN and silicon carbide", "design": {"channel": "GaN", "host": "La", "guest": null, "share": 0.3, "nitrogen": 0.2}, "what": "one cell of amorphous La₁O₁.₀₉N₀.₂₇", "formula": "La39N11O42", "method": "Quenched from the melt with the learned potential PET-MAD, which also gave the vibrations, and relaxed with its cell in r²SCAN (our DFT code). The gap with vibrations is from one snapshot, so its difference from the gap at rest is noisy. A gap is at Γ. It passes over one filled level for every 20 anions, and up to as many empty ones that are spread over fewer than ten atoms. The optical permittivity is from r²SCAN in VASP.", "check_against_measurements": {"summary": "Barriers for holes were compared with 18 photoemission values from three groups, mostly of simple oxides on GaN. A change of insulator within one group's values was 0.63 eV off, against 1.03 eV for predicting no change, but among the metal oxides alone it was hardly better than predicting no change. Barriers for electrons failed the same check (1.6 eV off, no better than no change), and oxynitrides, the interface's own dipole and the other properties are unchecked.", "properties": {"barrier for holes": {"bar": "missed, with an error in a change of 0.63 eV, where 0.5 was allowed and predicting no change gives 1.03", "least_change_taken_as_resolved": "0.65 eV"}}, "failed": {"barrier for electrons": "an error in a change of 1.63 eV, against a bar of 0.50 and 1.60 for predicting no change"}}, "known_limit": "Against 12 measured cases on GaN and SiC, ten of this method's conduction edges were within about 0.8 eV, as often high as low. MgO's was about 3 eV too low, and that of an oxide of Al and Ti 1.5 eV too high. So a change in the barrier for electrons between insulators was no better than predicting none.", "caveats": ["By our own rule, a cell is partly crystallised if its cations' strongest Bragg peak is over half a perfect crystal's. Glassy ones have 0.15 to 0.4 of it, and some lie between.", "The hybrid's gaps of these glasses can miss those of real films by about 2 eV either way. Silica's is 9.9 eV against a measured 8.9 (Afanas'ev and Stesmans, 2000), and MgO's barriers on GaN are 2.3 eV for holes and 0.1 for electrons, against a measured 1.2 and 2.8 (Supardan and colleagues, 2019)."], "quench_ps": 13.8, "partly_crystallised": false, "density_g_cm3": 5.628, "optical_permittivity_zz": 4.564, "gap_ev": {"r2scan": 2.095, "hse06": 2.844, "dielectric_dependent_pbe0": 3.346, "dielectric_dependent_pbe0_with_vibrations": 3.284}, "cations": {"La": {"anions_around": 5.385, "median_bond_angstrom": 2.443}}, "largest_force_left_ev_angstrom": 0.041, "structure_from_learned_potential": {"lattice_angstrom": [[12.187, 0.0, 0.0], [0.0, 12.187, 0.0], [0.0, 0.0, 12.187]], "sites_fractional": [["La", 0.923, 0.2242, 0.8275], ["O", 0.6413, 0.3343, 0.9867], ["O", 0.8542, 0.6026, 0.0172], ["La", 0.6178, 0.419, 0.8288], ["La", 0.3005, 0.3654, 0.321], ["O", 0.3179, 0.294, 0.637], ["La", 0.665, 0.9556, 0.1232], ["O", 0.9286, 0.8887, 0.4769], ["O", 0.027, 0.9562, 0.6952], ["N", 0.1197, 0.4065, 0.4627], ["La", 0.1137, 0.9388, 0.5106], ["La", 0.4356, 0.1402, 0.623], ["La", 0.4315, 0.4495, 0.6162], ["O", 0.8088, 0.3272, 0.4309], ["La", 0.1716, 0.5598, 0.5642], ["La", 0.1415, 0.1253, 0.2467], ["N", 0.5633, 0.6075, 0.2661], ["La", 0.0398, 0.6553, 0.0525], ["La", 0.3834, 0.1893, 0.0687], ["O", 0.6029, 0.5368, 0.5485], ["O", 0.0969, 0.0227, 0.9591], ["La", 0.738, 0.2587, 0.6037], ["O", 0.4598, 0.4906, 0.9274], ["O", 0.3629, 0.785, 0.3365], ["O", 0.7356, 0.9407, 0.9277], ["O", 0.2719, 0.189, 0.3913], ["O", 0.4882, 0.0365, 0.4765], ["La", 0.3829, 0.8703, 0.7155], ["La", 0.1892, 0.7109, 0.2838], ["La", 0.927, 0.98, 0.0148], ["La", 0.8717, 0.1576, 0.3508], ["La", 0.6433, 0.0962, 0.8743], ["N", 0.3482, 0.5219, 0.4624], ["O", 0.7636, 0.0889, 0.5059], ["La", 0.1466, 0.2397, 0.5434], ["O", 0.1005, 0.7274, 0.4743], ["O", 0.762, 0.0157, 0.2793], ["La", 0.7562, 0.649, 0.1852], ["La", 0.8996, 0.5132, 0.8204], ["La", 0.6501, 0.9556, 0.4213], ["O", 0.4533, 0.3284, 0.2016], ["O", 0.722, 0.4469, 0.1897], ["N", 0.0911, 0.541, 0.2106], ["La", 0.6889, 0.4737, 0.3835], ["O", 0.0076, 0.6092, 0.6784], ["O", 0.505, 0.0165, 0.7523], ["N", 0.2252, 0.276, 0.1589], ["O", 0.7099, 0.8123, 0.5304], ["O", 0.0369, 0.114, 0.4351], ["La", 0.3673, 0.9855, 0.3345], ["La", 0.9056, 0.7037, 0.5205], ["La", 0.9755, 0.4493, 0.3426], ["O", 0.9637, 0.7969, 0.9264], ["O", 0.2878, 0.5181, 0.7186], ["N", 0.2441, 0.8139, 0.8385], ["O", 0.4712, 0.7255, 0.6372], ["O", 0.3047, 0.0344, 0.1541], ["La", 0.0972, 0.3902, 0.0849], ["La", 0.4686, 0.6648, 0.4366], ["La", 0.1817, 0.0677, 0.7999], ["La", 0.237, 0.3522, 0.814], ["La", 0.6548, 0.6877, 0.6572], ["O", 0.8251, 0.146, 0.9829], ["N", 0.0818, 0.8096, 0.1569], ["N", 0.2989, 0.7111, 0.081], ["O", 0.7128, 0.5877, 0.8144], ["O", 0.6314, 0.7547, 0.0644], ["N", 0.8346, 0.5999, 0.373], ["O", 0.972, 0.0501, 0.1939], ["O", 0.835, 0.7757, 0.7177], ["O", 0.787, 0.1188, 0.7343], ["La", 0.8367, 0.9581, 0.6422], ["La", 0.5391, 0.4581, 0.1124], ["La", 0.3117, 0.622, 0.9076], ["La", 0.8096, 0.3127, 0.0821], ["N", 0.8083, 0.3649, 0.7525], ["O", 0.8309, 0.8328, 0.1361], ["O", 0.1522, 0.5169, 0.9354], ["O", 0.9423, 0.3682, 0.9565], ["N", 0.1031, 0.2361, 0.7461], ["O", 0.1775, 0.9389, 0.3393], ["La", 0.7698, 0.7526, 0.9211], ["La", 0.9466, 0.8859, 0.2746], ["O", 0.2737, 0.0095, 0.6261], ["La", 0.0543, 0.7825, 0.7705], ["O", 0.3112, 0.1934, 0.8864], ["La", 0.4696, 0.7489, 0.1653], ["La", 0.2218, 0.8875, 0.0412], ["O", 0.5375, 0.915, 0.2592], ["O", 0.5616, 0.292, 0.6775], ["O", 0.5514, 0.0828, 0.036], ["O", 0.9573, 0.2998, 0.2163]]}, "structure_after_r2scan": {"lattice_angstrom": [[12.646, 0.149, -0.055], [0.149, 11.808, -0.378], [-0.055, -0.378, 12.35]], "sites_fractional": [["La", 0.9213, 0.2241, 0.8115], ["O", 0.6536, 0.3306, 0.9732], ["O", 0.8291, 0.5743, 0.0249], ["La", 0.6216, 0.4383, 0.8361], ["La", 0.3046, 0.3547, 0.329], ["O", 0.313, 0.2997, 0.639], ["La", 0.6533, 0.9661, 0.1258], ["O", 0.9363, 0.8726, 0.4679], ["O", 0.0313, 0.9478, 0.6862], ["N", 0.1232, 0.4095, 0.4568], ["La", 0.1168, 0.9323, 0.509], ["La", 0.4303, 0.1417, 0.639], ["La", 0.4374, 0.4576, 0.627], ["O", 0.8096, 0.3267, 0.439], ["La", 0.1886, 0.5594, 0.5658], ["La", 0.1375, 0.1147, 0.2505], ["N", 0.5613, 0.6039, 0.2651], ["La", 0.0186, 0.6437, 0.0525], ["La", 0.3705, 0.1791, 0.0722], ["O", 0.6065, 0.5269, 0.5435], ["O", 0.0757, 0.9921, 0.9313], ["La", 0.7278, 0.2626, 0.6046], ["O", 0.482, 0.5124, 0.9528], ["O", 0.3692, 0.7811, 0.3412], ["O", 0.7321, 0.9464, 0.94], ["O", 0.2677, 0.1743, 0.3925], ["O", 0.4894, 0.0658, 0.4756], ["La", 0.3889, 0.8645, 0.7319], ["La", 0.1963, 0.714, 0.2689], ["La", 0.9179, 0.9835, 0.0134], ["La", 0.8704, 0.1606, 0.346], ["La", 0.6461, 0.111, 0.8814], ["N", 0.3579, 0.5125, 0.4698], ["O", 0.7752, 0.0934, 0.4996], ["La", 0.1446, 0.2394, 0.5369], ["O", 0.1239, 0.7273, 0.487], ["O", 0.7572, 0.0206, 0.2756], ["La", 0.7454, 0.6459, 0.1941], ["La", 0.9018, 0.5236, 0.8053], ["La", 0.6436, 0.9756, 0.4198], ["O", 0.4439, 0.317, 0.2003], ["O", 0.7208, 0.435, 0.1929], ["N", 0.0848, 0.5408, 0.2039], ["La", 0.6991, 0.4688, 0.3841], ["O", 0.0334, 0.601, 0.6872], ["O", 0.4931, 0.0271, 0.7721], ["N", 0.2203, 0.2671, 0.173], ["O", 0.6824, 0.8605, 0.5556], ["O", 0.035, 0.1135, 0.4261], ["La", 0.3646, 0.9892, 0.3422], ["La", 0.9378, 0.6869, 0.5194], ["La", 0.985, 0.4524, 0.3317], ["O", 0.9445, 0.7647, 0.9129], ["O", 0.2992, 0.5284, 0.7325], ["N", 0.2508, 0.8099, 0.8483], ["O", 0.4791, 0.7162, 0.6421], ["O", 0.3027, 0.0251, 0.1575], ["La", 0.1101, 0.3788, 0.08], ["La", 0.4681, 0.6573, 0.4383], ["La", 0.1746, 0.0667, 0.7972], ["La", 0.2136, 0.3622, 0.8051], ["La", 0.6667, 0.6934, 0.6395], ["O", 0.8423, 0.1598, 0.9728], ["N", 0.0733, 0.8039, 0.1483], ["N", 0.2987, 0.7197, 0.097], ["O", 0.7081, 0.6086, 0.8044], ["O", 0.6259, 0.7643, 0.0736], ["N", 0.8317, 0.6033, 0.3724], ["O", 0.9684, 0.047, 0.1907], ["O", 0.849, 0.7567, 0.671], ["O", 0.7754, 0.119, 0.7307], ["La", 0.839, 0.955, 0.6263], ["La", 0.5447, 0.4385, 0.1202], ["La", 0.3165, 0.6194, 0.9208], ["La", 0.8275, 0.3476, 0.0592], ["N", 0.809, 0.3726, 0.7459], ["O", 0.8306, 0.818, 0.1309], ["O", 0.1657, 0.5168, 0.9472], ["O", 0.9667, 0.382, 0.9303], ["N", 0.0953, 0.2288, 0.7299], ["O", 0.1806, 0.9272, 0.3371], ["La", 0.7566, 0.7478, 0.9396], ["La", 0.9417, 0.8796, 0.2687], ["O", 0.2803, 0.997, 0.6357], ["La", 0.0635, 0.7865, 0.7804], ["O", 0.2715, 0.2122, 0.9044], ["La", 0.4691, 0.7494, 0.1716], ["La", 0.2097, 0.8846, 0.043], ["O", 0.5318, 0.9271, 0.261], ["O", 0.558, 0.298, 0.6913], ["O", 0.5496, 0.0953, 0.0365], ["O", 0.9584, 0.3082, 0.2011]]}, "run_times": ["r²SCAN and HSE06 on the channel's crystal in our DFT code (4 atoms): 11 s on 16 vCPUs (Intel Xeon).", "melt, quench and vibrations of the glass with PET-MAD, 6 runs (92 atoms): 1,346 to 2,414 s each on 4 vCPUs (AMD EPYC).", "r²SCAN relaxation of the glass in our DFT code, 6 runs (92 atoms): 142 to 926 s each on 16 vCPUs (AMD EPYC, Intel Xeon).", "levels of the glass in our DFT code, once with HSE06 and twice with dielectric-dependent PBE0, 6 runs (92 atoms): 283 to 610 s each on 16 vCPUs (AMD EPYC, Intel Xeon).", "melt and quench of the insulator on the channel with PET-MAD, 10 runs (273 atoms): 630 to 2,252 s each on 16 vCPUs (AMD EPYC, Intel Xeon).", "r²SCAN relaxation of the stack in our DFT code, 10 runs (363 atoms): 687 to 2,094 s each on 16 vCPUs (AMD EPYC, Intel Xeon)."]}